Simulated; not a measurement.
{"formula": "Y4CuZn2Al", "space_group": "R-3m", "property": "orbital make-up of the electronic states", "method": {"name": "r²SCAN, with Löwdin's projections of the states", "program": "our DFT code", "known_error": "In our tests on 61 crystals, our DFT code and VASP agreed within 0.05 eV on a centre and 1 point on a share nine times in ten, but another choice of orbitals often changes a share by 10 to 60% of itself, and typically moves a centre by 0.1 eV, or by 0.3 for an early metal's d and 0.7 for a metal's p."}, "notes": ["Our DFT code projects the states on free atoms' orbitals, made orthogonal by Löwdin's method, and our own script averages over energy, so counts and shares are approximate.", "A shell's centre is the mean energy of the middle 80% of its filled states, over all its element's atoms, and its marks are the means around their 10% and 90% points. Its count includes its share of the bonds, so a formally empty shell has one too.", "In our tests against measurement (in arXiv:1505.05245 and arXiv:2007.11150), r²SCAN put the d states of Zn and Cd 1.6 to 3.2 eV too high.", "Energies are from the Fermi level, and states are counted down to −12 eV, or −17 for Y 4d, Zn 3d and Al 3p. A shell may have gaps between its marks, so its centre is a mean and needn't be a level. Weight in a distant band can pull a mark far out, and the centre too.", "Densities of states are of both spins, and are converged to about 5%, except beside narrow peaks and in dips. Those at the Fermi level are averaged over about 0.1 eV, so beside a steep edge they take in its tail.", "The rest of the states lies in shells that aren't named, such as most elements' outer s, or in no orbital, as between the atoms. Most metals' empty p shells aren't projected on, so their neighbours' counts and shares take in part of that weight.", "The d shell of Y is wide enough to take in part of the neighbours' states, so its weight in the filled states and at the Fermi level can be too high."], "structure": {"cell": {"a": 5.029, "c": 24.578}, "sites": [["Y", "6c", 0, 0, 0.1208], ["Y", "6c", 0, 0, 0.3713], ["Cu", "3a", 0, 0, 0], ["Zn", "6c", 0, 0, 0.2464], ["Al", "3b", 0, 0, 0.5]], "relaxed_in": "r²SCAN", "starting_structure": "a calculated one from the Alexandria database"}, "values": {"filled_shells": {"Y 4d": {"electrons_per_atom": 2.3, "centre_eV": -1.85, "lower_mark_eV": -4.5, "upper_mark_eV": -0.2}, "Cu 3d": {"electrons_per_atom": 9.7, "centre_eV": -3.1, "lower_mark_eV": -3.2, "upper_mark_eV": -2.8}, "Zn 3d": {"electrons_per_atom": 9.9, "centre_eV": -7.26, "lower_mark_eV": -7.3, "upper_mark_eV": -7.2}, "Al 3p": {"electrons_per_atom": 2.6, "centre_eV": -1.89, "lower_mark_eV": -4.6, "upper_mark_eV": -0.6}}, "states_at_the_fermi_level_per_eV_per_atom": 0.71, "mean_states_per_eV_per_atom_in_ranges_from_the_fermi_level": {"−1.5 to 0 eV": 0.63, "−0.3 to 0 eV": 0.72, "0 to 0.3 eV": 0.74, "0 to 1.5 eV": 0.69}, "shares_at_the_fermi_level_percent": {"Y 4d": 70, "Al 3p": 7, "Cu 3d": 3, "Zn 3d": 1, "the rest": 20}, "states_at_the_fermi_level_per_eV_per_atom_of_its_element": {"Y 4d": 1.0, "Cu 3d": 0.14, "Zn 3d": 0.017, "Al 3p": 0.39}}, "ground_state": {"method": "r²SCAN", "program": "our DFT code", "energy_above_hull_meV_per_atom": 25, "magnetic_order": "none"}, "notes_on_the_results": {"notes": ["Within 1.5 eV of the Fermi level the density of states, per eV and atom and averaged over about 0.1 eV, is highest (1.34) at the upper end of that range. Within 1.5 eV of the Fermi level it is lowest (0.22) at +0.85 eV."]}, "run_times": {"this_property": ["Our DFT code, r²SCAN single point with density of states (8 atoms, 8×8×8 k-mesh, 15×15×15 k-mesh for the density of states): 21 s on 16 vCPUs (AMD EPYC)."]}}